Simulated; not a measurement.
{"formula": "YAu2ZnAl", "space_group": "I-4m2", "property": "relaxed structure and formation energy", "method": {"name": "r²SCAN", "program": "our DFT code", "known_error": "On alloys and other crystals with few anions or none in our tests, it missed measured formation enthalpies by 0.05 eV per atom and volumes by 1.5% on average. Its competing phases and elements may have used any of our builds. Put on one zero, their energies agreed within 0.13 meV per atom in nine of ten, but about one magnetic run in fifty ended in another state."}, "notes": ["A learned potential took the relaxation's first steps, and DFT finished it. No distortion of lower symmetry was looked for, except any that an order of spins or orbitals brings, so the crystal may be unstable against one.", "The values with spin–orbit coupling rest on a further run, with no atom moved. All the others leave it out. In our tests on six compounds, our DFT code and VASP differed by 0.01 eV per atom on average in the coupling's effect on the formation energy.", "The hull is built from a list of measured and predicted phases of these elements, in the same method. Most of those were relaxed by a learned potential and then loosely by DFT, which in a few left the potential's cell as it was.", "In our tests the cohesive energies of 22 transition metals missed by 0.4 eV per atom on average, and a compound carries its elements' errors in proportion.", "The states at the Fermi level are averaged over about 0.1 eV.", "The formation energy is relative to hcp Y (ferromagnetic in r²SCAN, unlike the real metal; the moments lower that metal by about 40 meV per Y atom), fcc Au, hcp Zn and fcc Al.", "Our list of phases has no other structure of this formula, so none was compared."], "values": {"formation_energy_eV_per_atom": -0.671, "energy_above_hull_meV_per_atom": 29, "cohesive_energy_eV_per_atom": 3.88, "band_gap_eV": 0.0, "states_at_fermi_level_per_eV_per_atom": 0.47, "unenhanced_sommerfeld_coefficient_mJ_per_K2_per_mol_of_atoms": 1.11, "density_g_per_cm3": 9.84, "volume_Å3_per_atom": 19.42, "magnetic_order": "none", "formation_energy_with_spin_orbit_eV_per_atom": -0.703, "band_gap_with_spin_orbit_eV": 0.0, "states_at_fermi_level_with_spin_orbit_per_eV_per_atom": 0.47, "dimensions_of_bonding": 3, "is_polar": false, "nearest_neighbours_Å": {"Au–Al": 2.62, "Au–Zn": 2.62, "Y–Au": 3.13}, "neighbours": {"Y": "8 Au at 3.13 Å [distorted cube]", "Au": "2 Zn at 2.62 Å, 2 Al at 2.62 Å, 1 Au at 2.75 Å and 4 Y at 3.13 Å", "Zn": "4 Au at 2.62 Å and 4 Al at 2.81 Å", "Al": "4 Au at 2.62 Å and 4 Zn at 2.81 Å"}, "shortest_distances_of_other_pairs_Å": {"Y–Zn": 3.66, "Y–Al": 3.66, "Y–Y": 3.97, "Zn–Zn": 3.97, "Al–Al": 3.97}, "lowest_mixture_of_other_formulas": [{"formula": "YAu2Al2", "space_group": "P4/nmm", "share_of_atoms": 0.5, "formation_energy_eV_per_atom": -0.786, "structure_is_by_analogy": true}, {"formula": "YAu2Zn3", "space_group": "P6/mmm", "share_of_atoms": 0.4, "formation_energy_eV_per_atom": -0.538, "structure_is_from": "OQMD"}, {"formula": "YAu2", "space_group": "I4/mmm", "share_of_atoms": 0.1, "formation_energy_eV_per_atom": -0.919, "structure_is_from": "the Materials Project"}], "energy_above_that_mixture_meV_per_atom": 29}, "structure": {"cell": {"a": 3.973, "c": 12.303}, "sites": [["Y", "2a", 0, 0, 0], ["Au", "4e", 0, 0, 0.3883], ["Zn", "2c", 0, 0.5, 0.25], ["Al", "2d", 0, 0.5, 0.75]], "relaxed_in": "r²SCAN", "before_relaxation": {"source": "a calculated one from the Alexandria database", "space_group": "I-4m2", "cell": {"a": 4.015, "c": 12.381}, "sites": [["Y", "2a", 0, 0, 0], ["Au", "4e", 0, 0, 0.3885], ["Zn", "2c", 0, 0.5, 0.25], ["Al", "2d", 0, 0.5, 0.75]]}}, "notes_on_the_results": {"notes": ["No lower state came from starting with parallel or opposed spins."]}, "run_times": {"relaxation_and_ground_state": ["The learned potential PET-MAD, first guess at the structure, which DFT may not use (5 atoms): 14 s on 4 vCPUs (AMD EPYC).", "Our DFT code, r²SCAN single point, 10 runs: from 7 s (5 atoms, 392 k-points, light settings) to 28 s (10 atoms, 200 k-points, spin-polarised, light settings) on 4 vCPUs (AMD EPYC), summing to 2.1 min.", "Our DFT code, r²SCAN single point (10 atoms, 288 k-points, spin-polarised, light settings): 16 s on 16 vCPUs (AMD EPYC).", "Our DFT code, r²SCAN relaxation, 2 runs (5 atoms): 8 s (400 k-points, 5 steps) and 25 s (972 k-points, 6 steps) on 4 vCPUs (AMD EPYC).", "Our DFT code, r²SCAN single point with band energies (5 atoms, 512 k-points, bands at 210 k-points): 12 s on 4 vCPUs (AMD EPYC).", "Our DFT code, r²SCAN single point with density of states (5 atoms, 243 k-points, 1,944-point k-mesh for the density of states): 7 s on 4 vCPUs (AMD EPYC).", "Our DFT code, r²SCAN+SOC single point with density of states (5 atoms, 243 k-points, 1,944-point k-mesh for the density of states): 14 s on 16 vCPUs (AMD EPYC).", "Together these used 21 vCPU-minutes."]}}